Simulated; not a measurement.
{"formula": "BaGa2Si2O8", "space_group": "P2_1/c", "property": "electric field gradients and quadrupole couplings", "method": {"name": "r²SCAN", "program": "dft", "known_error": "In our tests on 74 crystals, 83 quadrupole couplings of various elements lay typically 10% from the measured ones, and within 25% four times in five, though small ones can be far off."}, "notes": ["The gradients are for atoms at rest. Vzz is the tensor's principal value of largest size. A coupling is the size of eQVzz/h, for the isotope's tabulated quadrupole moment Q (Stone, IAEA, INDC(NDS)-0833, 2021). A site's number counts its element's sites in the structure's order.", "The remaining notes are on the crystal's structure and ground state.", "The gap in r²SCAN is typically 20 to 30% too narrow, by our tests."], "values": {"sites": {"Ba": {"Vzz_1e21_V_per_m2": 8.53, "asymmetry": 0.57, "isotope": "137Ba", "quadrupole_coupling_size_MHz": 48.7, "highest_NQR_line_MHz": 25.6}, "Ga1": {"Vzz_1e21_V_per_m2": -2.5, "asymmetry": 0.69, "Vzz_axis": "at 13° to its shortest bond (to O)", "isotope": "69Ga", "quadrupole_coupling_size_MHz": 10.4, "highest_NQR_line_MHz": 5.58}, "Ga2": {"Vzz_1e21_V_per_m2": 3.02, "asymmetry": 0.62, "Vzz_axis": "at 88° to its shortest bond (to O)", "isotope": "69Ga", "quadrupole_coupling_size_MHz": 12.5, "highest_NQR_line_MHz": 6.62}, "Si1": {"Vzz_1e21_V_per_m2": 0.79, "asymmetry": 0.3}, "Si2": {"Vzz_1e21_V_per_m2": -0.67, "asymmetry": 0.34}, "O1": {"Vzz_1e21_V_per_m2": 7.2, "asymmetry": 0.67, "isotope": "17O", "quadrupole_coupling_size_MHz": 4.46, "highest_NQR_line_MHz": 1.24}, "O2": {"Vzz_1e21_V_per_m2": 6.87, "asymmetry": 0.6, "isotope": "17O", "quadrupole_coupling_size_MHz": 4.25, "highest_NQR_line_MHz": 1.2}, "O3": {"Vzz_1e21_V_per_m2": 7.44, "asymmetry": 0.57, "isotope": "17O", "quadrupole_coupling_size_MHz": 4.61, "highest_NQR_line_MHz": 1.31}, "O4": {"Vzz_1e21_V_per_m2": 6.96, "asymmetry": 0.39, "isotope": "17O", "quadrupole_coupling_size_MHz": 4.31, "highest_NQR_line_MHz": 1.26}, "O5": {"Vzz_1e21_V_per_m2": 8.39, "asymmetry": 0.34, "isotope": "17O", "quadrupole_coupling_size_MHz": 5.19, "highest_NQR_line_MHz": 1.52}, "O6": {"Vzz_1e21_V_per_m2": 8.05, "asymmetry": 0.64, "isotope": "17O", "quadrupole_coupling_size_MHz": 4.98, "highest_NQR_line_MHz": 1.4}, "O7": {"Vzz_1e21_V_per_m2": 6.81, "asymmetry": 0.65, "isotope": "17O", "quadrupole_coupling_size_MHz": 4.22, "highest_NQR_line_MHz": 1.18}, "O8": {"Vzz_1e21_V_per_m2": 7.46, "asymmetry": 0.75, "isotope": "17O", "quadrupole_coupling_size_MHz": 4.62, "highest_NQR_line_MHz": 1.27}}}, "structure": {"cell": {"a": 8.637, "b": 9.747, "c": 9.165, "beta": 90.41}, "sites": [["Ba", "4e", 0.248, 0.0875, 0.1054], ["Ga", "4e", 0.0756, 0.6894, 0.0619], ["Ga", "4e", 0.4302, 0.0784, 0.7225], ["Si", "4e", 0.0613, 0.0856, 0.7358], ["Si", "4e", 0.4432, 0.6988, 0.0691], ["O", "4e", 0.0003, 0.0673, 0.3039], ["O", "4e", 0.0509, 0.6346, 0.631], ["O", "4e", 0.0552, 0.1875, 0.5965], ["O", "4e", 0.2366, 0.0885, 0.8032], ["O", "4e", 0.2735, 0.6543, 0.0123], ["O", "4e", 0.4324, 0.1888, 0.5634], ["O", "4e", 0.4471, 0.6421, 0.6262], ["O", "4e", 0.4975, 0.0961, 0.3003]], "relaxed_in": "r²SCAN", "starting_structure": "a guess, made by putting other elements into another crystal's structure, and relaxing or resizing it with learned potentials"}, "ground_state": {"method": "r²SCAN", "program": "dft", "energy_above_hull_meV_per_atom": 0, "magnetic_order": "none"}, "notes_on_the_results": {"notes": ["By Löwdin's projections, Ga1's p orbital along the axis of Vzz holds 0.41 electrons, and the two across it 0.40 each on average; Ga2's p orbital along the axis of Vzz holds 0.39 electrons, and the two across it 0.42 each on average. These counts move charge from anions to cations, so they compare only between sites with like neighbours, and to about 0.03 electron. In our tests an imbalance of under 0.2 electron followed the gradient poorly."]}, "run_times": {"this_property": ["r²SCAN single point with electric field gradients (52 atoms, 54 k-points): 19 s on 16 vCPUs (AMD EPYC).", "r²SCAN single point (52 atoms, 54 k-points): 26 s on 16 vCPUs (AMD EPYC).", "Together these used 12 vCPU-minutes."]}}